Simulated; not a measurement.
{"formula": "MgCoGe2O6", "space_group": "P-1", "property": "lattice thermal conductivity", "of": {"temperature_K": 300}, "method": {"name": "the phonons' Boltzmann equation with three-phonon, four-phonon and isotope scattering but none by spins, and wave-like tunnelling between branches, on forces from r²SCAN+U", "program": "The DFT code, phono3py 4.13 and FourPhonon 1.3, with our own scripts for the force constants", "known_error": "In our test of r²SCAN near 300 K on 44 crystals that are bonded in three dimensions, it lay typically 13% above single crystals' measured values and 50% above polycrystals', and one in ten was off by a factor of 2. None of those was a metal or a magnet, or held hydrogen."}, "notes": ["The conductivity is a mean over directions, for the perfect lattice as it is at 0 K, whether or not that survives to this temperature.", "The force constants were fitted to the forces in 70 randomly displaced supercells, with Born charges found by perturbation theory with PBEsol+U, on the crystal as relaxed in that, with a U of 3.32 eV on Co.", "The forces are those of the antiferromagnetic state that was calculated, at 0 K. Heat that the spins carry is left out, and so is their scattering of phonons. That scattering would lower the lattice's part, above all where the spins are disordered. In our test at 300 K, MnF₂, MnO and MnTe, and NiO and Fe₂O₃ with a U, came out at 0.7 to 1.4 times their measured conductivities, but Cr₂O₃ at 3.4 times.", "The strongest bonds set the cubic forces' share, which says little of a loosely held atom.", "The carriers' medians are weighted by the heat that each mode carries, and that of the free path needn't be the product of the other two. These medians follow whichever modes still carry the heat, so more scattering can raise them.", "Branches are counted from the lowest at each wavevector.", "The phonons' mesh has 343 wavevectors, and a listed mode's share of the heat is that of all its equivalent wavevectors together. The modes nearest Γ also stand for the longer waves that the mesh misses, so their shares, and those of the lowest frequencies, depend on the mesh.", "Tunnelling between branches is in the conductivity, and is left out of the shares of the heat and of the medians.", "The crystal is taken as perfectly ordered, and any mixing of its elements on one kind of site, as in a solid solution, would usually lower the conductivity, and greatly if their masses differ widely.", "An element's sites are numbered in the order in which the structure lists them.", "The heat capacity and the diffusivity too are the vibrations' alone.", "Wavevectors q are in the reciprocal axes of the conventional cell.", "The remaining notes are on the crystal's structure and ground state.", "In our tests on oxides, the gap in r²SCAN with a U missed measured ones by 0.5 eV on average, and was about as often too wide as too narrow.", "r²SCAN+U can choose the wrong magnetic order, or give one to a crystal that really has none.", "With a U, an order of the d orbitals can distort a crystal far more than it really does."], "caution": "Some of these results are doubtful; see the notes after them.", "values": {"conductivity_W_per_m_K": 11, "conductivity_by_axis_W_per_m_K": {"a": 14, "b": 9.5, "c": 9.4}, "principal_conductivities_W_per_m_K": [9.0, 9.5, 15], "isotopically_pure_conductivity_W_per_m_K": 11, "conductivity_in_100_nm_grains_W_per_m_K": 6.4, "conductivity_by_axis_within_one_100_nm_grain_W_per_m_K": {"a": 8.3, "b": 5.4, "c": 5.3}, "frequency_below_which_heat_is_carried_in_100_nm_grains_cm-1": {"50%": 95, "90%": 238}, "percent_of_heat_by_the_lowest_three_branches_in_100_nm_grains": 67, "lattice_thermal_diffusivity_mm2_per_s": 4.0, "isochoric_heat_capacity_MJ_per_m3_K": 2.75, "heat_carriers": {"median_free_path_nm": 75, "median_speed_km_per_s": 3.6, "median_lifetime_ps": 17, "percent_of_heat_capacity_that_carries_half_the_heat": 0.62}, "frequency_below_which_heat_is_carried_cm-1": {"50%": 71, "90%": 179}, "percent_of_heat_by_frequency_cm-1": {"0 to 50": 29, "50 to 100": 43, "100 to 150": 14, "150 to 200": 6, "200 to 250": 3, "250 to 300": 2, "over 300": 3}, "percent_of_heat_by_branch": {"1": 23, "2": 35, "3": 22, "4": 3, "5": 2, "6": 1, "7 to 60": 14}, "modes_that_carry_the_most_heat": [{"branch": 2, "at": "q = (1/7, 0, 0)", "equivalent_wavevectors": 2, "frequency_cm-1": 36, "speed_km_per_s": 3.9, "lifetime_ps": 95, "percent_of_heat": 3.2}, {"branch": 3, "at": "q = (1/7, 0, 0)", "equivalent_wavevectors": 2, "frequency_cm-1": 68, "speed_km_per_s": 7.1, "lifetime_ps": 26, "percent_of_heat": 2.9}, {"branch": 2, "at": "q = (0, 0, 1/7)", "equivalent_wavevectors": 2, "frequency_cm-1": 26, "speed_km_per_s": 3.7, "lifetime_ps": 130, "percent_of_heat": 2.9}, {"branch": 3, "at": "q = (0, 1/7, 0)", "equivalent_wavevectors": 2, "frequency_cm-1": 50, "speed_km_per_s": 6.8, "lifetime_ps": 30, "percent_of_heat": 2.3}, {"branch": 3, "at": "q = (0, 0, 1/7)", "equivalent_wavevectors": 2, "frequency_cm-1": 49, "speed_km_per_s": 6.8, "lifetime_ps": 30, "percent_of_heat": 2.3}, {"branch": 1, "at": "q = (0, 1/7, 0)", "equivalent_wavevectors": 2, "frequency_cm-1": 24, "speed_km_per_s": 3.6, "lifetime_ps": 100, "percent_of_heat": 2.2}, {"branch": 2, "at": "q = (0, 1/7, 0)", "equivalent_wavevectors": 2, "frequency_cm-1": 26, "speed_km_per_s": 3.6, "lifetime_ps": 96, "percent_of_heat": 2.0}, {"branch": 1, "at": "q = (1/7, 0, 0)", "equivalent_wavevectors": 2, "frequency_cm-1": 34, "speed_km_per_s": 3.7, "lifetime_ps": 60, "percent_of_heat": 1.8}], "heat_capacity_weighted_anharmonic_linewidth_percent_of_frequency": 1.3, "cubic_forces_at_classical_thermal_displacements_percent_of_harmonic": 15, "four_phonon_percent_of_heat_carrying_phonons_scattering": 4, "tunnelling_percent_of_conductivity": 4}, "structure": {"cell": {"a": 5.169, "b": 6.581, "c": 6.586, "alpha": 85.66, "beta": 82.48, "gamma": 82.18}, "sites": [["Mg", "2i", 0.2503, 0.2321, 0.2694], ["Co", "2i", 0.2491, 0.5905, 0.9065], ["Ge", "2i", 0.2097, 0.104, 0.7937], ["Ge", "2i", 0.2913, 0.7076, 0.3957], ["O", "2i", 0.099, 0.9316, 0.2907], ["O", "2i", 0.117, 0.6417, 0.625], ["O", "2i", 0.1346, 0.2903, 0.9747], ["O", "2i", 0.3652, 0.5251, 0.2115], ["O", "2i", 0.3852, 0.8744, 0.859], ["O", "2i", 0.3999, 0.2084, 0.5694]], "relaxed_in": "r²SCAN+U (U = 2.3 eV on Co)", "starting_structure": "a calculated one from the Materials Project"}, "ground_state": {"method": "r²SCAN+U", "program": "dft", "energy_above_hull_meV_per_atom": 8, "magnetic_order": "antiferromagnetic"}, "notes_on_the_results": {"notes": ["Those differ slightly, which adds to the error of any difference between the runs, and can by itself fail a check.", "The direction of the lowest principal value lies 38° from the normal to a and b.", "The conductivity would be 4% higher without four-phonon scattering, and unchanged in the relaxation-time approximation.", "Our own correction for the longest sound waves, which phono3py's mesh samples poorly, gives 16% of the conductivity.", "The grains' walls are taken to scatter every phonon. The conductivity in grains includes 0.43 W/(m K) of tunnelling, which was calculated again with the walls' scattering added to the modes' widths. The values by axis within one grain include tunnelling.", "Tunnelling isn't calculated again for the mean values without four-phonon scattering and with one isotope of each element, but is held at 0.42 W/(m K).", "By the fitted force constants, the lowest optical mode at Γ is 116 cm⁻¹, with 64% of its kinetic energy on Ge (33% on Ge1 and 31% on Ge2), 20% on O and 10% on Co; and the lowest mode of the waves that double the cell, at q = (0, 1/2, 0), is 77 cm⁻¹, moving the atoms mostly along c, with 49% of its kinetic energy on Ge (30% on Ge2 and 19% on Ge1), 23% on O and 22% on Co. A mode can be low because its atoms are heavy, so these shares needn't show which atom is held most loosely.", "A separate calculation of its harmonic spectrum, by frozen waves, found no imaginary mode at its own wavevectors.", "The remaining notes are on the crystal's structure and ground state.", "The crystal's structure is within 0.1 Å of space group C2/c.", "The crystal's relaxation began in space group C2/c with 20 atoms in the primitive cell, and didn't keep that symmetry."]}, "run_times": {"this_property": ["Drawing of randomly displaced supercells: 7 s on 4 vCPUs (AMD EPYC).", "r²SCAN+U single point, with its SCF unconverged, 10 runs (spin-polarised): from 14 min (160 atoms, 2 k-points) to 3.3 h (200 atoms, 4 k-points) on 16 vCPUs (AMD EPYC), summing to 11 h.", "r²SCAN+U single point, 10 runs (spin-polarised): from 30 min (160 atoms, 2 k-points) to 2.7 h (200 atoms, 4 k-points) on 32 vCPUs, summing to 16 h.", "r²SCAN+U single point (120 atoms, 3 k-points, spin-polarised): 34 min on 16 vCPUs (AMD EPYC).", "r²SCAN+U single point, 63 runs (spin-polarised): from 64 s (120 atoms, 4 k-points) to 20 min (200 atoms, 6 k-points) on 16 vCPUs, summing to 5.7 h.", "PBEsol+U single point, 2 runs (40 atoms, 24 k-points, spin-polarised): 14 to 16 s each on 16 vCPUs (AMD EPYC).", "PBEsol+U search for the lowest filling of the orbitals (40 atoms, 6 k-points, spin-polarised, light settings): 3.8 min on 4 vCPUs (AMD EPYC).", "PBEsol+U relaxation, 2 runs (40 atoms, spin-polarised): 34 s (24 k-points, 7 steps) and 49 s (96 k-points, 2 steps) on 16 vCPUs (AMD EPYC).", "PBEsol+U single point with band energies, 2 runs (40 atoms, 96 k-points, spin-polarised): 42 s (bands at 25 k-points) and 65 s (bands at 69 k-points) on 16 vCPUs (AMD EPYC).", "PBEsol+U DFPT permittivity and Born charges with their ground state (40 atoms, 40 k-points, 160-point k-mesh for the field's response in a reduced basis, spin-polarised): 13 min on 32 vCPUs (Intel Xeon).", "phono3py and FourPhonon, phonon Boltzmann transport with three-phonon scattering and randomly sampled four-phonon processes, after a fit of force constants to given forces (20 atoms, 343 three-phonon q-points): 25 min on 16 vCPUs (AMD EPYC).", "Together these used 807 vCPU-hours."]}}